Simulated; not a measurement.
{"formula": "MgPd9Ga2", "space_group": "P4/mmm", "property": "plasma frequency and Fermi velocity", "method": {"name": "r²SCAN", "program": "The DFT code and BoltzTraP2 26.3.1", "known_error": "In our tests on 28 metals, its plasma frequencies missed the measured ones by 13% in the median and were mostly too high, most of all in the magnets Fe and FeSn, at 1.7 and 2.6 times the measured."}, "notes": ["BoltzTraP2 interpolated the bands from 5066 irreducible k-points. The sums over the Fermi surface are at 300 K, without spin–orbit coupling. The plasma frequency is Drude's, unscreened. All electrons are taken to have one mean free path λ, which isn't calculated. Correlations that make electrons heavier are left out."], "structure": {"cell": {"a": 3.909, "c": 11.646}, "sites": [["Mg", "1a", 0, 0, 0], ["Pd", "1c", 0.5, 0.5, 0], ["Pd", "2e", 0, 0.5, 0.5], ["Pd", "2h", 0.5, 0.5, 0.3354], ["Pd", "4i", 0, 0.5, 0.1718], ["Ga", "2g", 0, 0, 0.335]], "relaxed_in": "r²SCAN", "starting_structure": "a calculated one from the Alexandria database"}, "values": {"plasma_frequency_eV": 4.44, "rms_fermi_velocity_1e5_m_per_s": 3.58, "resistivity_times_mean_free_path_1e-16_ohm_m2": 10.3, "lowest_plasma_frequency_eV": 4.07, "highest_plasma_frequency_eV": 4.62, "resistivity_times_mean_free_path_along_best_axis_1e-16_ohm_m2": 9.75, "resistivity_times_mean_free_path_along_worst_axis_1e-16_ohm_m2": 11.8}, "ground_state": {"method": "r²SCAN", "program": "dft", "energy_above_hull_meV_per_atom": 47, "magnetic_order": "none"}, "notes_on_the_results": {"notes": ["The plasma frequency is 4.62 eV in the ab plane and 4.07 along c, with a root mean square of 4.44. On their own k-mesh, these sums have 0.87 states per eV and atom at the Fermi level.", "The resistivity times λ is 9.75 × 10⁻¹⁶ Ω m² in the ab plane and 11.8 along c, with a harmonic mean of 10.3."]}, "run_times": {"this_property": ["r²SCAN single point with band energies (12 atoms, 256 k-points, bands at 56 k-points): 30 s on 4 vCPUs (Intel Xeon).", "r²SCAN single point with band energies, 17 runs (12 atoms, 256 k-points): from 10 s (bands at 126 k-points) to 35 s (bands at 844 k-points) on 16 vCPUs, summing to 6.7 min.", "BoltzTraP2, band interpolation and Boltzmann transport, 5 runs (12 atoms, 10 bands): from 6 s (56 irreducible k-points) to 27 s (1,836 irreducible k-points) on 4 vCPUs (Intel Xeon), summing to 69 s.", "BoltzTraP2, band interpolation and Boltzmann transport (12 atoms, 10 bands, 5,066 irreducible k-points): 1.9 min on 32 vCPUs (AMD EPYC).", "Together these used 2.9 vCPU-hours."]}}